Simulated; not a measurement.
{"formula": "Y3MgIr2PdZn2", "space_group": "Amm2", "property": "relaxed structure and formation energy", "method": {"name": "r²SCAN", "program": "our DFT code", "known_error": "On alloys and other crystals with few anions or none in our tests, it missed measured formation enthalpies by 0.05 eV per atom and volumes by 1.5% on average. Its competing phases and elements may have used any of our builds. Put on one zero, their energies agreed within 0.13 meV per atom in nine of ten, but about one magnetic run in fifty ended in another state."}, "notes": ["A learned potential took the relaxation's first steps, and DFT finished it. No distortion of lower symmetry was looked for, except any that an order of spins or orbitals brings, so the crystal may be unstable against one.", "The values with spin–orbit coupling rest on a further run, with no atom moved. All the others leave it out. In our tests on six compounds, our DFT code and VASP differed by 0.01 eV per atom on average in the coupling's effect on the formation energy.", "The hull is built from a list of measured and predicted phases of these elements, in the same method. Most of those were relaxed by a learned potential and then loosely by DFT, which in a few left the potential's cell as it was.", "In our tests the cohesive energies of 22 transition metals missed by 0.4 eV per atom on average, and a compound carries its elements' errors in proportion.", "The states at the Fermi level are averaged over about 0.1 eV.", "A label such as Y1 counts that element's sites, in the structure's order.", "Our list of phases has no other structure of this formula, so none was compared."], "structure": {"cell": {"a": 3.905, "b": 12.532, "c": 7.202}, "sites": [["Y", "2a", 0, 0, 0], ["Y", "4d", 0, 0.2128, 0.393], ["Mg", "2b", 0.5, 0, 0.3573], ["Ir", "4e", 0.5, 0.1654, 0.1004], ["Pd", "2a", 0, 0, 0.6073], ["Zn", "4e", 0.5, 0.1279, 0.7198]], "relaxed_in": "r²SCAN", "before_relaxation": {"source": "a calculated one from the Open Quantum Materials Database", "space_group": "Amm2", "cell": {"a": 3.951, "b": 12.578, "c": 7.231}, "sites": [["Y", "2a", 0, 0, 0], ["Y", "4d", 0, 0.2119, 0.3909], ["Mg", "2b", 0.5, 0, 0.3537], ["Ir", "4e", 0.5, 0.1659, 0.0977], ["Pd", "2a", 0, 0, 0.6019], ["Zn", "4e", 0.5, 0.127, 0.7197]]}}, "values": {"formation_energy_eV_per_atom": -0.747, "energy_above_hull_meV_per_atom": 0, "cohesive_energy_eV_per_atom": 4.68, "band_gap_eV": 0.0, "states_at_fermi_level_per_eV_per_atom": 0.63, "unenhanced_sommerfeld_coefficient_mJ_per_K2_per_mol_of_atoms": 1.49, "density_g_per_cm3": 8.6, "volume_Å3_per_atom": 19.58, "magnetic_order": "none", "formation_energy_with_spin_orbit_eV_per_atom": -0.732, "band_gap_with_spin_orbit_eV": 0.0, "states_at_fermi_level_with_spin_orbit_per_eV_per_atom": 0.6, "dimensions_of_bonding": 3, "is_polar": true, "nearest_neighbours_Å": {"Pd–Zn": 2.65, "Mg–Pd": 2.66, "Ir–Zn": 2.73, "Y–Pd": 2.83, "Y–Ir": 2.89}, "neighbours": {"Y1": "1 Pd at 2.83 Å, 4 Ir at 2.94 Å, 2 Mg at 3.23 Å, 4 Zn at 3.23 Å and 2 Y at 3.68 Å", "Y2": "4 Ir (2 at 2.89 and 2 at 2.93 Å), 4 Zn (2 at 3.06 and 2 at 3.24 Å), 1 Pd at 3.08 Å, 2 Mg at 3.32 Å and 3 Y (1 at 3.68 and 2 at 3.72 Å)", "Mg": "2 Pd at 2.66 Å, 2 Ir at 2.78 Å, 2 Zn at 3.06 Å and 6 Y (2 at 3.23 and 4 at 3.32 Å)", "Ir": "2 Zn at 2.73 and 2.78 Å, 1 Mg at 2.78 Å and 6 Y (2 at 2.89, 2 at 2.93 and 2 at 2.94 Å)", "Pd": "4 Zn at 2.65 Å, 2 Mg at 2.66 Å and 3 Y (1 at 2.83 and 2 at 3.08 Å)", "Zn": "2 Pd at 2.65 Å, 2 Ir at 2.73 and 2.78 Å, 6 Y (2 at 3.06, 2 at 3.23 and 2 at 3.24 Å), 1 Mg at 3.06 Å and 1 Zn at 3.21 Å"}, "shortest_distances_of_other_pairs_Å": {"Mg–Mg": 3.9, "Ir–Ir": 3.9, "Pd–Pd": 3.9}, "lowest_mixture_of_other_formulas": [{"formula": "Y2Ir2Zn", "space_group": "Immm", "share_of_atoms": 0.37, "formation_energy_eV_per_atom": -0.843, "structure_is_from": "OQMD"}, {"formula": "YMgIr", "space_group": "Pnma", "share_of_atoms": 0.222, "formation_energy_eV_per_atom": -0.714, "structure_is_from": "OQMD"}, {"formula": "YPdZn", "space_group": "Pnma", "share_of_atoms": 0.222, "formation_energy_eV_per_atom": -0.771, "structure_is_from": "the Materials Project"}, {"formula": "YZn2", "space_group": "Imma", "share_of_atoms": 0.111, "formation_energy_eV_per_atom": -0.453, "structure_is_by_analogy": true}, {"formula": "MgPd", "space_group": "Pm-3m", "share_of_atoms": 0.074, "formation_energy_eV_per_atom": -0.717, "structure_is_from": "the Materials Project"}], "energy_above_that_mixture_meV_per_atom": -1}, "notes_on_the_results": {"notes": ["The formation energy is relative to hcp Y (ferromagnetic in r²SCAN, unlike the real metal; the moments lower that metal by about 40 meV per Y atom), hcp Mg, fcc Ir, fcc Pd (ferromagnetic in r²SCAN, unlike the real metal; the moments lower that metal by about 10 meV per Pd atom) and hcp Zn.", "No lower state came from starting with parallel spins."]}, "run_times": {"relaxation_and_ground_state": ["The learned potential PET-MAD, first guess at the structure, which DFT may not use (9 atoms): 11 s on 4 vCPUs (AMD EPYC).", "Our DFT code, r²SCAN single point, 5 runs (9 atoms): from 15 s (180 k-points, light settings) to 34 s (540 k-points) on 4 vCPUs (AMD EPYC), summing to 2.0 min.", "Our DFT code, r²SCAN relaxation (9 atoms, 224 k-points, 5 steps): 15 s on 16 vCPUs (AMD EPYC).", "Our DFT code, r²SCAN single point with band energies (9 atoms, 240 k-points, bands at 226 k-points): 13 s on 16 vCPUs (AMD EPYC).", "Our DFT code, r²SCAN single point with density of states (9 atoms, 128 k-points, 1,024-point k-mesh for the density of states): 13 s on 16 vCPUs (AMD EPYC).", "Our DFT code, r²SCAN+SOC single point with density of states (9 atoms, 128 k-points, 1,024-point k-mesh for the density of states): 39 s on 16 vCPUs (AMD EPYC).", "Together these used 30 vCPU-minutes."]}}